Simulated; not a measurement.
{"material": "amorphous TiO₂ on GaSb", "family": "amorphous insulators on silicon, germanium and other cubic channels", "design": {"channel": "GaSb", "host": "Ti", "guest": null, "share": 0.5, "nitrogen": 0}, "what": "one periodic stack of amorphous TiO₂ and GaSb(001), with two interfaces", "formula": "Ga48Ti52O116Sb40", "method": "A stack is periodic, with two abrupt interfaces on GaSb(001), and has no native oxide, interlayer, hydrogen or fixed charge. Both of the channel's faces end in Ga. The insulator has just enough extra anions to take the electrons of the faces' cut bonds. The insulator was melted and quenched between the faces by the learned potential PET-MAD, with every mass set to 25 u, under restraints that keep the channel whole, its back bonds free of anions, the anions apart and the film unpolarised. Then r²SCAN relaxed it for up to about eight steps at one k-point, with the channel's inner planes held, and lined up the two sides by the potentials at their atoms. The insulator's edges are medians over 6 cells of the glass alone, which PET-MAD quenched and r²SCAN relaxed. They are from PBE0 with 1/ε∞ of exact exchange, in one snapshot of PET-MAD's zero-point and 300 K vibrations. The channel's edges are HSE06's at r²SCAN's lattice, with the valence edge raised as spin–orbit coupling raises r²SCAN's. The code is our DFT code, but for the channel's lattice and spin–orbit shift and the glass's ε∞, which are VASP's.", "check_against_measurements": {"summary": "This method failed its check, against internal photoemission from one group on 12 channels and photoemission from seven groups on silicon. Between channels, a change in the insulator's conduction edge over the channel's valence edge was 0.68 eV off (root mean square), where 0.5 was allowed and predicting no change gives 0.70. A change of insulator was 0.69 eV off for electrons, against 0.64, and 0.87 for holes, against 0.92. Without silica, both were about twice as far off as predicting no change. Against internal photoemission, the conduction edges of insulators other than silica lay 0.5 eV too low on silicon, on average, and 0.5 eV too high on germanium. Barriers for holes were 0.7 eV too high on average, and Al₂O₃'s and HfO₂'s on silicon 0.9 to 2.3 eV too high. Nine of the alloy channels weren't compared, SiGe among them. The channel's gap, which the barrier for electrons subtracts, is unchecked, as are the density, the permittivity and the bonds.", "properties": {}}, "caveats": ["The potential feels no long-range field, and it sets where the ions near the interface end up, and so the interface's dipole. Melting eight pairs again in r²SCAN moved their mean barriers by up to 0.7 eV, and the standard errors leave that out.", "A stack has a gap if r²SCAN gives it over 0.3 eV at its one k-point. The others are averaged in, and the mean is unsound if they are the majority.", "By our own rule, a cell is partly crystallised if its cations' strongest Bragg peak is over half a perfect crystal's. Glassy ones have 0.15 to 0.4 of it, and some lie between.", "The hybrid's gaps of these glasses can miss those of real films by about 2 eV either way. Silica's is 9.9 eV against a measured 8.9 (Afanas'ev and Stesmans, 2000)."], "this_stack": {"electron_barrier_ev": 0.864, "hole_barrier_ev": 3.28, "r2scan_gap_at_one_k_point_ev": 0.895}, "mean_of_all_stacks": {"electron_barrier_ev": 0.767, "hole_barrier_ev": 3.377, "percent_with_a_gap": 100.0}, "partly_crystallised": false, "strongest_bragg_peak_of_the_cations": 0.174, "mean_atom_of_the_channel_faces": {"bonds_to_insulator_anions": 1.875, "bonds_to_insulator_cations": 0.188, "bonds_along_the_face": 0.0, "share_with_under_four_bonds": 0.188}, "largest_force_left_ev_angstrom": 0.099, "quench_ps": 14.1, "structure_from_learned_potential": {"lattice_angstrom": [[12.272, 0.0, 0.0], [0.0, 12.272, 0.0], [0.0, 0.0, 33.719]], "sites_fractional": [["Ga", 0.032, 0.0334, 0.4598], ["Ga", 0.2343, 0.2221, 0.4622], ["Ga", 0.0009, 0.5086, 0.4499], ["Ga", 0.2555, 0.7695, 0.4531], ["Ga", 0.4477, 0.9708, 0.4523], ["Ga", 0.7307, 0.2104, 0.4591], ["Ga", 0.5236, 0.5209, 0.4385], ["Ga", 0.7086, 0.7045, 0.4644], ["Sb", 0.1279, 0.3683, 0.4133], ["Sb", 0.362, 0.1244, 0.4083], ["Sb", 0.119, 0.8826, 0.4099], ["Sb", 0.3641, 0.6285, 0.407], ["Sb", 0.6273, 0.3552, 0.4096], ["Sb", 0.8798, 0.1238, 0.4121], ["Sb", 0.6197, 0.8678, 0.4162], ["Sb", 0.8611, 0.6286, 0.4114], ["Ga", 0.9985, 0.2511, 0.3654], ["Ga", 0.245, 0.9966, 0.3628], ["Ga", 0.9967, 0.7503, 0.3656], ["Ga", 0.2443, 0.4951, 0.3643], ["Ga", 0.4954, 0.2444, 0.3637], ["Ga", 0.7477, 0.9961, 0.3679], ["Ga", 0.5016, 0.7513, 0.365], ["Ga", 0.7474, 0.4944, 0.3647], ["Sb", 0.125, 0.125, 0.3185], ["Sb", 0.375, 0.375, 0.3185], ["Sb", 0.125, 0.625, 0.3185], ["Sb", 0.375, 0.875, 0.3185], ["Sb", 0.625, 0.125, 0.3185], ["Sb", 0.875, 0.375, 0.3185], ["Sb", 0.625, 0.625, 0.3185], ["Sb", 0.875, 0.875, 0.3185], ["Ga", 0.0, 0.0, 0.273], ["Ga", 0.25, 0.25, 0.273], ["Ga", 0.0, 0.5, 0.273], ["Ga", 0.25, 0.75, 0.273], ["Ga", 0.5, 0.0, 0.273], ["Ga", 0.75, 0.25, 0.273], ["Ga", 0.5, 0.5, 0.273], ["Ga", 0.75, 0.75, 0.273], ["Sb", 0.125, 0.375, 0.2275], ["Sb", 0.375, 0.125, 0.2275], ["Sb", 0.125, 0.875, 0.2275], ["Sb", 0.375, 0.625, 0.2275], ["Sb", 0.625, 0.375, 0.2275], ["Sb", 0.875, 0.125, 0.2275], ["Sb", 0.625, 0.875, 0.2275], ["Sb", 0.875, 0.625, 0.2275], ["Ga", 0.0, 0.25, 0.182], ["Ga", 0.25, 0.0, 0.182], ["Ga", 0.0, 0.75, 0.182], ["Ga", 0.25, 0.5, 0.182], ["Ga", 0.5, 0.25, 0.182], ["Ga", 0.75, 0.0, 0.182], ["Ga", 0.5, 0.75, 0.182], ["Ga", 0.75, 0.5, 0.182], ["Sb", 0.125, 0.125, 0.1365], ["Sb", 0.375, 0.375, 0.1365], ["Sb", 0.125, 0.625, 0.1365], ["Sb", 0.375, 0.875, 0.1365], ["Sb", 0.625, 0.125, 0.1365], ["Sb", 0.875, 0.375, 0.1365], ["Sb", 0.625, 0.625, 0.1365], ["Sb", 0.875, 0.875, 0.1365], ["Ga", 0.9951, 0.0055, 0.0896], ["Ga", 0.2413, 0.2589, 0.0917], ["Ga", 0.0032, 0.4952, 0.0911], ["Ga", 0.2561, 0.7464, 0.0906], ["Ga", 0.4995, 0.9997, 0.0897], ["Ga", 0.7534, 0.2491, 0.0893], ["Ga", 0.4975, 0.5038, 0.0877], ["Ga", 0.7461, 0.7543, 0.0924], ["Sb", 0.1494, 0.4032, 0.0449], ["Sb", 0.3665, 0.134, 0.048], ["Sb", 0.1341, 0.8828, 0.0486], ["Sb", 0.3696, 0.6269, 0.0393], ["Sb", 0.6355, 0.3829, 0.0432], ["Sb", 0.8905, 0.1425, 0.0414], ["Sb", 0.6312, 0.8768, 0.0448], ["Sb", 0.8649, 0.6178, 0.0493], ["Ga", 0.0243, 0.2989, 0.9969], ["Ga", 0.235, 0.0225, 0.9999], ["Ga", 0.0255, 0.7222, 0.0191], ["Ga", 0.222, 0.5769, 0.9794], ["Ga", 0.5116, 0.2416, 0.0054], ["Ga", 0.7285, 0.0398, 0.0044], ["Ga", 0.5174, 0.7371, 0.9975], ["Ga", 0.7988, 0.4667, 0.9967], ["O", 0.1808, 0.5546, 0.7501], ["O", 0.7486, 0.7183, 0.5165], ["O", 0.0652, 0.2648, 0.7557], ["Ti", 0.1195, 0.3899, 0.9045], ["O", 0.9495, 0.7243, 0.7515], ["O", 0.9031, 0.2664, 0.694], ["Ti", 0.7126, 0.605, 0.8023], ["Ti", 0.8404, 0.0386, 0.9056], ["O", 0.1823, 0.0932, 0.9008], ["O", 0.7925, 0.9775, 0.6627], ["O", 0.2001, 0.8033, 0.7468], ["O", 0.684, 0.4452, 0.8092], ["O", 0.0539, 0.0074, 0.6691], ["O", 0.3579, 0.8607, 0.4773], ["O", 0.335, 0.9971, 0.9619], ["O", 0.6984, 0.5833, 0.7495], ["O", 0.9559, 0.2661, 0.8257], ["Ti", 0.2549, 0.1545, 0.8604], ["O", 0.0875, 0.6526, 0.8041], ["Ti", 0.3667, 0.2922, 0.5497], ["O", 0.9615, 0.9663, 0.5009], ["O", 0.7337, 0.2782, 0.9381], ["O", 0.7992, 0.361, 0.8671], ["O", 0.1711, 0.6959, 0.4874], ["Ti", 0.5072, 0.6294, 0.6175], ["Ti", 0.387, 0.2708, 0.6791], ["Ti", 0.7398, 0.2216, 0.5529], ["Ti", 0.6304, 0.1775, 0.9349], ["Ti", 0.7016, 0.5803, 0.6941], ["Ti", 0.8915, 0.4022, 0.819], ["Ti", 0.9676, 0.3465, 0.7316], ["Ti", 0.4258, 0.6637, 0.8136], ["Ti", 0.2963, 0.8846, 0.8578], ["Ti", 0.212, 0.4988, 0.6983], ["O", 0.5745, 0.6448, 0.8171], ["O", 0.2392, 0.3748, 0.7984], ["Ti", 0.6154, 0.0178, 0.5184], ["O", 0.7769, 0.5225, 0.9472], ["O", 0.4974, 0.3585, 0.5625], ["O", 0.424, 0.7196, 0.7522], ["Ti", 0.8709, 0.3236, 0.9194], ["Ti", 0.6491, 0.4024, 0.7526], ["O", 0.296, 0.38, 0.6987], ["O", 0.8576, 0.1288, 0.548], ["O", 0.3738, 0.1585, 0.5704], ["Ti", 0.9172, 0.708, 0.6973], ["O", 0.1965, 0.1566, 0.806], ["O", 0.5044, 0.423, 0.7589], ["O", 0.5756, 0.0333, 0.7321], ["O", 0.9678, 0.7157, 0.8711], ["O", 0.8995, 0.3656, 0.9759], ["O", 0.1928, 0.5115, 0.8649], ["O", 0.327, 0.0259, 0.8494], ["O", 0.6091, 0.5162, 0.6189], ["Ti", 0.5793, 0.3754, 0.6072], ["O", 0.3493, 0.8078, 0.8126], ["Ti", 0.4581, 0.3299, 0.8994], ["O", 0.3196, 0.6074, 0.6921], ["Ti", 0.6045, 0.0555, 0.8581], ["O", 0.3196, 0.2887, 0.4988], ["Ti", 0.6573, 0.5844, 0.9278], ["O", 0.1516, 0.284, 0.8655], ["O", 0.2601, 0.9863, 0.6318], ["O", 0.3877, 0.8578, 0.8971], ["O", 0.101, 0.2163, 0.6506], ["O", 0.861, 0.5657, 0.682], ["O", 0.0441, 0.4377, 0.808], ["O", 0.4905, 0.06, 0.6489], ["O", 0.3581, 0.2358, 0.8848], ["O", 0.7498, 0.7919, 0.6047], ["Ti", 0.6807, 0.7853, 0.5557], ["O", 0.4191, 0.1788, 0.7203], ["O", 0.4972, 0.3196, 0.6489], ["Ti", 0.7237, 0.8095, 0.8626], ["Ti", 0.0163, 0.7733, 0.6057], ["Ti", 0.5364, 0.1537, 0.7611], ["Ti", 0.9986, 0.5163, 0.6518], ["O", 0.3168, 0.7864, 0.5565], ["O", 0.7758, 0.7441, 0.8165], ["O", 0.2091, 0.1143, 0.7177], ["O", 0.3998, 0.2319, 0.7875], ["O", 0.6087, 0.465, 0.8963], ["Ti", 0.5151, 0.9668, 0.6896], ["O", 0.8619, 0.5629, 0.819], ["O", 0.0865, 0.624, 0.9891], ["O", 0.5534, 0.6405, 0.6776], ["O", 0.5188, 0.8527, 0.9634], ["O", 0.1591, 0.7921, 0.6163], ["Ti", 0.2499, 0.5005, 0.5978], ["O", 0.3075, 0.1823, 0.6475], ["O", 0.9553, 0.3988, 0.625], ["O", 0.9753, 0.857, 0.8203], ["O", 0.8315, 0.8919, 0.8847], ["Ti", 0.9281, 0.995, 0.6418], ["O", 0.1631, 0.5063, 0.6438], ["Ti", 0.9623, 0.257, 0.6451], ["O", 0.9788, 0.4196, 0.8985], ["O", 0.687, 0.701, 0.8958], ["O", 0.2665, 0.3641, 0.5799], ["O", 0.7541, 0.0421, 0.9486], ["O", 0.3993, 0.8719, 0.7051], ["O", 0.3965, 0.4543, 0.9136], ["O", 0.6253, 0.1256, 0.5538], ["Ti", 0.4147, 0.8795, 0.5323], ["O", 0.9901, 0.9932, 0.9081], ["O", 0.9265, 0.8156, 0.6573], ["O", 0.6114, 0.1323, 0.99], ["O", 0.5828, 0.6254, 0.9701], ["O", 0.6747, 0.437, 0.6997], ["O", 0.4088, 0.945, 0.5827], ["O", 0.0137, 0.7469, 0.5527], ["O", 0.0513, 0.442, 0.7015], ["O", 0.6174, 0.908, 0.853], ["O", 0.5937, 0.2447, 0.8802], ["Ti", 0.7444, 0.8405, 0.6555], ["Ti", 0.3013, 0.8357, 0.6079], ["Ti", 0.1745, 0.0941, 0.6663], ["O", 0.743, 0.934, 0.5402], ["O", 0.9526, 0.9283, 0.5917], ["Ti", 0.3352, 0.85, 0.7575], ["O", 0.1775, 0.5707, 0.5603], ["O", 0.601, 0.8673, 0.6677], ["O", 0.5609, 0.8572, 0.5278], ["O", 0.0045, 0.5392, 0.5011], ["Ti", 0.1819, 0.5132, 0.8089], ["O", 0.9054, 0.1344, 0.6244], ["O", 0.3963, 0.7523, 0.6385], ["Ti", 0.4463, 0.9458, 0.9342], ["O", 0.1552, 0.8617, 0.8708], ["O", 0.5401, 0.0552, 0.91], ["O", 0.1056, 0.075, 0.9792], ["O", 0.6644, 0.0785, 0.4738], ["Ti", 0.306, 0.567, 0.9005], ["O", 0.5062, 0.2681, 0.9496], ["O", 0.4832, 0.3819, 0.8415], ["O", 0.5645, 0.7034, 0.5783], ["O", 0.0627, 0.6565, 0.6952], ["O", 0.0855, 0.2738, 0.9453], ["O", 0.9171, 0.181, 0.915], ["Ti", 0.4015, 0.3846, 0.7972], ["O", 0.7448, 0.0934, 0.8692], ["Ti", 0.3787, 0.0721, 0.6139], ["O", 0.8525, 0.3845, 0.7665], ["Ti", 0.0679, 0.1191, 0.9308], ["Ti", 0.2927, 0.1332, 0.7616], ["O", 0.5608, 0.1011, 0.8108], ["O", 0.132, 0.1277, 0.4782], ["O", 0.3454, 0.0006, 0.768], ["Ti", 0.8858, 0.986, 0.5447], ["O", 0.9854, 0.6313, 0.6189], ["O", 0.2951, 0.6578, 0.9414], ["Ti", 0.0959, 0.2833, 0.8096], ["Ti", 0.6499, 0.3751, 0.8582], ["Ti", 0.0048, 0.8621, 0.8714], ["O", 0.6415, 0.2551, 0.7549], ["O", 0.7406, 0.2864, 0.5054], ["O", 0.4629, 0.0202, 0.5052], ["Ti", 0.424, 0.707, 0.6954], ["O", 0.3471, 0.5421, 0.8006], ["O", 0.1968, 0.469, 0.9405], ["O", 0.7093, 0.3104, 0.595], ["O", 0.3837, 0.6499, 0.8648], ["O", 0.3876, 0.5517, 0.6034], ["Ti", 0.1033, 0.6886, 0.7483], ["Ti", 0.0891, 0.6412, 0.5257], ["O", 0.7592, 0.7344, 0.6958], ["O", 0.6027, 0.6037, 0.4693], ["Ti", 0.9451, 0.7025, 0.8185]]}, "structure_after_r2scan": {"lattice_angstrom": [[12.272, 0.0, 0.0], [0.0, 12.272, 0.0], [0.0, 0.0, 33.719]], "sites_fractional": [["Ga", 0.0373, 0.0374, 0.4601], ["Ga", 0.2422, 0.2219, 0.4622], ["Ga", 0.0074, 0.5065, 0.4498], ["Ga", 0.2619, 0.7681, 0.4502], ["Ga", 0.4552, 0.9684, 0.4506], ["Ga", 0.7321, 0.2163, 0.4594], ["Ga", 0.5261, 0.5222, 0.4395], ["Ga", 0.7151, 0.7033, 0.463], ["Sb", 0.1336, 0.3674, 0.4135], ["Sb", 0.3661, 0.1223, 0.4084], ["Sb", 0.1213, 0.8847, 0.4106], ["Sb", 0.3693, 0.627, 0.4058], ["Sb", 0.6267, 0.3562, 0.41], ["Sb", 0.8828, 0.127, 0.4135], ["Sb", 0.6242, 0.8666, 0.4162], ["Sb", 0.8665, 0.6262, 0.4117], ["Ga", 0.0003, 0.2522, 0.3654], ["Ga", 0.2458, 0.9976, 0.3626], ["Ga", 0.9991, 0.752, 0.3655], ["Ga", 0.2453, 0.4954, 0.3637], ["Ga", 0.4959, 0.2447, 0.3633], ["Ga", 0.7503, 0.9983, 0.3682], ["Ga", 0.5047, 0.7531, 0.3643], ["Ga", 0.7483, 0.4946, 0.3647], ["Sb", 0.125, 0.125, 0.3185], ["Sb", 0.375, 0.375, 0.3185], ["Sb", 0.125, 0.625, 0.3185], ["Sb", 0.375, 0.875, 0.3185], ["Sb", 0.625, 0.125, 0.3185], ["Sb", 0.875, 0.375, 0.3185], ["Sb", 0.625, 0.625, 0.3185], ["Sb", 0.875, 0.875, 0.3185], ["Ga", 0.0, 0.0, 0.273], ["Ga", 0.25, 0.25, 0.273], ["Ga", 0.0, 0.5, 0.273], ["Ga", 0.25, 0.75, 0.273], ["Ga", 0.5, 0.0, 0.273], ["Ga", 0.75, 0.25, 0.273], ["Ga", 0.5, 0.5, 0.273], ["Ga", 0.75, 0.75, 0.273], ["Sb", 0.125, 0.375, 0.2275], ["Sb", 0.375, 0.125, 0.2275], ["Sb", 0.125, 0.875, 0.2275], ["Sb", 0.375, 0.625, 0.2275], ["Sb", 0.625, 0.375, 0.2275], ["Sb", 0.875, 0.125, 0.2275], ["Sb", 0.625, 0.875, 0.2275], ["Sb", 0.875, 0.625, 0.2275], ["Ga", 0.0, 0.25, 0.182], ["Ga", 0.25, 0.0, 0.182], ["Ga", 0.0, 0.75, 0.182], ["Ga", 0.25, 0.5, 0.182], ["Ga", 0.5, 0.25, 0.182], ["Ga", 0.75, 0.0, 0.182], ["Ga", 0.5, 0.75, 0.182], ["Ga", 0.75, 0.5, 0.182], ["Sb", 0.125, 0.125, 0.1365], ["Sb", 0.375, 0.375, 0.1365], ["Sb", 0.125, 0.625, 0.1365], ["Sb", 0.375, 0.875, 0.1365], ["Sb", 0.625, 0.125, 0.1365], ["Sb", 0.875, 0.375, 0.1365], ["Sb", 0.625, 0.625, 0.1365], ["Sb", 0.875, 0.875, 0.1365], ["Ga", 0.9947, 0.0056, 0.0901], ["Ga", 0.2461, 0.2569, 0.0903], ["Ga", 0.0054, 0.494, 0.0906], ["Ga", 0.2558, 0.7464, 0.09], ["Ga", 0.4989, 0.9986, 0.0899], ["Ga", 0.7523, 0.2506, 0.0898], ["Ga", 0.4962, 0.5033, 0.0871], ["Ga", 0.7475, 0.7523, 0.0926], ["Sb", 0.1467, 0.3965, 0.0418], ["Sb", 0.37, 0.1295, 0.0449], ["Sb", 0.1291, 0.8818, 0.0477], ["Sb", 0.3675, 0.625, 0.0379], ["Sb", 0.6329, 0.3777, 0.0417], ["Sb", 0.8851, 0.1399, 0.0418], ["Sb", 0.6294, 0.8738, 0.0453], ["Sb", 0.8648, 0.6148, 0.0488], ["Ga", 0.0138, 0.2853, 0.9972], ["Ga", 0.2241, 0.0247, 0.0002], ["Ga", 0.0227, 0.7203, 0.0175], ["Ga", 0.2153, 0.5666, 0.9794], ["Ga", 0.5232, 0.2282, 0.0017], ["Ga", 0.7316, 0.0279, 0.0043], ["Ga", 0.513, 0.742, 0.9977], ["Ga", 0.7932, 0.4661, 0.9967], ["O", 0.175, 0.5447, 0.7473], ["O", 0.755, 0.7173, 0.5158], ["O", 0.0659, 0.2637, 0.7532], ["Ti", 0.1153, 0.3963, 0.8998], ["O", 0.9481, 0.7119, 0.7458], ["O", 0.9044, 0.2532, 0.6915], ["Ti", 0.7096, 0.5999, 0.795], ["Ti", 0.8407, 0.0144, 0.91], ["O", 0.1728, 0.097, 0.8977], ["O", 0.8011, 0.9662, 0.666], ["O", 0.1977, 0.7973, 0.744], ["O", 0.675, 0.4459, 0.8058], ["O", 0.0591, 0.9966, 0.6692], ["O", 0.3637, 0.8582, 0.4758], ["O", 0.3096, 0.9997, 0.9578], ["O", 0.6937, 0.5699, 0.7435], ["O", 0.957, 0.2595, 0.8235], ["Ti", 0.2548, 0.1575, 0.8598], ["O", 0.0863, 0.6479, 0.8], ["Ti", 0.3824, 0.2924, 0.5489], ["O", 0.9666, 0.9699, 0.5018], ["O", 0.7408, 0.2793, 0.9339], ["O", 0.7976, 0.3576, 0.8622], ["O", 0.1789, 0.6903, 0.4844], ["Ti", 0.5118, 0.6312, 0.6189], ["Ti", 0.3894, 0.2676, 0.6792], ["Ti", 0.7391, 0.2208, 0.5537], ["Ti", 0.6344, 0.1848, 0.928], ["Ti", 0.6997, 0.5561, 0.6818], ["Ti", 0.8935, 0.398, 0.8175], ["Ti", 0.9659, 0.3397, 0.7281], ["Ti", 0.4254, 0.6629, 0.8123], ["Ti", 0.2937, 0.8876, 0.8547], ["Ti", 0.2092, 0.494, 0.6952], ["O", 0.5737, 0.6478, 0.8124], ["O", 0.2382, 0.3728, 0.7961], ["Ti", 0.62, 0.0172, 0.5174], ["O", 0.771, 0.5339, 0.9494], ["O", 0.5122, 0.3621, 0.5648], ["O", 0.4189, 0.7159, 0.7505], ["Ti", 0.8874, 0.3139, 0.9207], ["Ti", 0.6412, 0.4005, 0.7505], ["O", 0.2965, 0.377, 0.697], ["O", 0.8577, 0.1305, 0.5474], ["O", 0.3869, 0.1606, 0.5707], ["Ti", 0.9164, 0.6905, 0.6918], ["O", 0.1965, 0.1553, 0.8051], ["O", 0.4966, 0.4194, 0.7555], ["O", 0.573, 0.0293, 0.7329], ["O", 0.9666, 0.7121, 0.8662], ["O", 0.8947, 0.3657, 0.9752], ["O", 0.1915, 0.5114, 0.8636], ["O", 0.3302, 0.0292, 0.8494], ["O", 0.6327, 0.5209, 0.6284], ["Ti", 0.5882, 0.3778, 0.6104], ["O", 0.3504, 0.8064, 0.8111], ["Ti", 0.4563, 0.3352, 0.8984], ["O", 0.3112, 0.6067, 0.6895], ["Ti", 0.5875, 0.0399, 0.8611], ["O", 0.3344, 0.2854, 0.4987], ["Ti", 0.6555, 0.5895, 0.9262], ["O", 0.1508, 0.2865, 0.8632], ["O", 0.2635, 0.9843, 0.6313], ["O", 0.3718, 0.8514, 0.8964], ["O", 0.1034, 0.2074, 0.6478], ["O", 0.8627, 0.5457, 0.6759], ["O", 0.0453, 0.4344, 0.8085], ["O", 0.4935, 0.0543, 0.6486], ["O", 0.3528, 0.2415, 0.886], ["O", 0.7493, 0.798, 0.6034], ["Ti", 0.6835, 0.7827, 0.5539], ["O", 0.4194, 0.1772, 0.7208], ["O", 0.502, 0.3165, 0.6493], ["Ti", 0.7213, 0.8029, 0.8563], ["Ti", 0.0207, 0.7666, 0.6025], ["Ti", 0.5364, 0.1499, 0.7633], ["Ti", 0.0008, 0.5023, 0.6463], ["O", 0.3201, 0.7839, 0.555], ["O", 0.7745, 0.7401, 0.8102], ["O", 0.2104, 0.1122, 0.7165], ["O", 0.3999, 0.2272, 0.7884], ["O", 0.6095, 0.4688, 0.8947], ["Ti", 0.5165, 0.9626, 0.6902], ["O", 0.8589, 0.5587, 0.8132], ["O", 0.0818, 0.6232, 0.9863], ["O", 0.5448, 0.6365, 0.6781], ["O", 0.4959, 0.862, 0.966], ["O", 0.1619, 0.7901, 0.6146], ["Ti", 0.2623, 0.4964, 0.5966], ["O", 0.3115, 0.1796, 0.6471], ["O", 0.9582, 0.3836, 0.62], ["O", 0.9718, 0.8497, 0.8139], ["O", 0.8295, 0.8925, 0.8748], ["Ti", 0.933, 0.9829, 0.6422], ["O", 0.1662, 0.4963, 0.6398], ["Ti", 0.9633, 0.2444, 0.6426], ["O", 0.9714, 0.4204, 0.8937], ["O", 0.6961, 0.6995, 0.8918], ["O", 0.2782, 0.3619, 0.578], ["O", 0.7949, 0.9807, 0.9571], ["O", 0.3983, 0.8685, 0.7037], ["O", 0.397, 0.4589, 0.9157], ["O", 0.6265, 0.1236, 0.5537], ["Ti", 0.4169, 0.8787, 0.5301], ["O", 0.992, 0.9761, 0.908], ["O", 0.9296, 0.8036, 0.6549], ["O", 0.6263, 0.123, 0.9812], ["O", 0.5722, 0.6374, 0.9649], ["O", 0.6763, 0.4187, 0.6969], ["O", 0.4063, 0.9451, 0.5808], ["O", 0.0253, 0.7425, 0.5499], ["O", 0.0509, 0.4314, 0.6966], ["O", 0.6063, 0.8965, 0.8522], ["O", 0.5874, 0.2528, 0.8772], ["Ti", 0.7452, 0.8333, 0.6552], ["Ti", 0.3044, 0.8342, 0.6057], ["Ti", 0.1771, 0.0873, 0.6652], ["O", 0.7471, 0.9326, 0.5381], ["O", 0.9548, 0.9208, 0.5907], ["Ti", 0.3317, 0.8457, 0.7558], ["O", 0.199, 0.5725, 0.5589], ["O", 0.6032, 0.8618, 0.6693], ["O", 0.5632, 0.8539, 0.5282], ["O", 0.0173, 0.533, 0.5016], ["Ti", 0.1821, 0.5127, 0.8066], ["O", 0.9063, 0.1201, 0.6231], ["O", 0.4013, 0.7489, 0.6356], ["Ti", 0.4243, 0.9459, 0.9334], ["O", 0.1508, 0.864, 0.8633], ["O", 0.5112, 0.0557, 0.9077], ["O", 0.0979, 0.0876, 0.9788], ["O", 0.6673, 0.0833, 0.474], ["Ti", 0.3066, 0.5672, 0.8994], ["O", 0.5112, 0.2705, 0.9471], ["O", 0.4737, 0.3887, 0.8405], ["O", 0.5728, 0.6913, 0.5774], ["O", 0.0648, 0.6421, 0.6911], ["O", 0.0515, 0.274, 0.9398], ["O", 0.9073, 0.1597, 0.9135], ["Ti", 0.3972, 0.3831, 0.7957], ["O", 0.7123, 0.0855, 0.8885], ["Ti", 0.3834, 0.0707, 0.6135], ["O", 0.8569, 0.3786, 0.7647], ["Ti", 0.0572, 0.1109, 0.9286], ["Ti", 0.2929, 0.1308, 0.7608], ["O", 0.5645, 0.0971, 0.8127], ["O", 0.1391, 0.129, 0.4793], ["O", 0.3425, 0.9964, 0.7673], ["Ti", 0.8882, 0.9871, 0.5446], ["O", 0.9894, 0.6225, 0.6153], ["O", 0.2847, 0.6517, 0.9404], ["Ti", 0.0953, 0.2803, 0.8074], ["Ti", 0.6511, 0.3794, 0.8563], ["Ti", 0.001, 0.857, 0.8653], ["O", 0.6394, 0.2522, 0.757], ["O", 0.7366, 0.2881, 0.5071], ["O", 0.4675, 0.0178, 0.5041], ["Ti", 0.4192, 0.7037, 0.6944], ["O", 0.3417, 0.543, 0.7988], ["O", 0.1896, 0.4588, 0.9396], ["O", 0.7118, 0.3057, 0.5986], ["O", 0.3889, 0.6463, 0.8638], ["O", 0.4052, 0.5371, 0.6064], ["Ti", 0.1021, 0.6805, 0.7438], ["Ti", 0.1031, 0.6361, 0.5239], ["O", 0.7593, 0.7118, 0.6886], ["O", 0.604, 0.609, 0.4693], ["Ti", 0.9418, 0.6972, 0.8132]]}, "definitions": "The barrier for holes is the channel's valence edge less the insulator's, and that for electrons is the insulator's conduction edge less the channel's. By our own rule, the glass's valence edge passes over one filled level for every 20 anions, which in oxides usually puts it 0.2 to 0.7 eV under the highest, and with nitrogen can put it further. Its conduction edge passes over up to as many empty levels that are spread over fewer than ten atoms.", "run_times": ["r²SCAN and HSE06 on the channel's crystal in our DFT code (8 atoms): 64 s on 16 vCPUs (AMD EPYC).", "melt, quench and vibrations of the glass with PET-MAD, 6 runs (105 atoms): 1,273 to 3,228 s each on 4 vCPUs (AMD EPYC, Intel Xeon).", "r²SCAN relaxation of the glass in our DFT code, 6 runs (105 atoms): 143 to 1,404 s each on 16 vCPUs (AMD EPYC, Intel Xeon).", "levels of the glass in our DFT code, once with HSE06 and twice with dielectric-dependent PBE0, 6 runs (105 atoms): 282 to 732 s each on 16 vCPUs (AMD EPYC).", "melt and quench of the insulator on the channel with PET-MAD, 10 runs (256 atoms): 1,123 to 1,910 s each on 16 vCPUs (AMD EPYC).", "r²SCAN relaxation of the stack in our DFT code, 10 runs (256 atoms): 368 to 821 s each on 16 vCPUs (AMD EPYC, Intel Xeon)."]}